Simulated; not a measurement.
{"property": "adsorption energy", "adsorbate": "TiF4", "adsorbate_name": "titanium tetrafluoride", "adsorbate_formula": "F4Ti", "surface": "bare monoclinic HfO₂(-111)", "series": ["Adsorption of compounds of Ti on bare monoclinic HfO₂(-111), changing the ligands", "Adsorption of the compounds MF4 on bare monoclinic HfO₂(-111), changing the central atom M", "Adsorption of TiF4 on bare oxides, changing the oxide", "Adsorption of TiF4 on monoclinic HfO₂(-111), changing how the surface is ended"], "definition": "The energy of the slab with one adsorbate, less those of the relaxed clean slab and the free adsorbate, so that a negative one means binding. It has no zero-point, thermal or spin–orbit term.", "method": "Plane-wave PAW DFT, with a dipole correction and Gaussian smearing of 0.01 eV, extrapolated to none. r²SCAN+rVV10 relaxed the slabs at a cutoff of 570 eV with the Γ point. rev-vdW-DF2, RPBE-D3, HSE06-D3 and ωB97M-V are self-consistent single points on those structures, at 510 eV (570 for ωB97M-V). D3 is the dftd3 library's, with zero damping for RPBE and Becke–Johnson damping for HSE06. The free adsorbate is in a box, at Γ. The DFT code's cutoffs are the middle of a smooth edge, and its single points have its search for lower electronic states. The slab's runs have no spin, and that with the adsorbate was tested for a magnetic state.", "slab": "The slab was cut from the bulk crystal, with 3 trilayers, of which the lowest is held. Its back is bare and relaxed. Its cell has 72 O and 36 Hf, and one adsorbate on one side, which is 0.76 per nm².", "search": "The learned potential PET-MAD with D3 and another learned potential proposed poses from 208 starts and 48 further moves. DFT took a few steps in 10 trials, and went on to relax 3. The search was for the whole molecule, and didn't look for its reactions, whose products may lie much lower. Starts were put in contact, so a barrier may lie between the gas and a structure here.", "known_errors": "Against 25 measured energies of small molecules on bare MgO, TiO₂ and ZnO, r²SCAN+rVV10 passed our check. It missed them by 0.12 eV on average (20% of their mean), always binding too strongly, and changes between like cases by 0.08 eV (23%). The other methods' errors in the energies were 9% in rev-vdW-DF2, 17% in RPBE-D3, 24% in HSE06-D3 and 19% in ωB97M-V. None of those adsorbates had F or Ti, so this case counts as unchecked. In 76 adsorptions of molecules on silicon and, less often, its oxide and nitride, mostly weak ones, the mean differences from our values corrected to CCSD(T) were 8% (0.05 eV) for r²SCAN+rVV10, 10% for rev-vdW-DF2, 12% for ωB97M-V, 15% for RPBE-D3 and 17% for HSE06-D3. In 70 random cases, two searches that were at least as thorough as this one differed by over 0.05 eV in five (by up to 1.2 eV, or about 50%), and in a sixth only one of them found a minimum with the molecule whole. So a lower structure is missed in a few per cent or more. In 25 cases, 1.3 to 2 times the area moved the energy by 0.02 eV on average (1%), and 0.19 at most. In 27 cases on nine crystalline faces, a slab half as thick again moved it by 0.01 eV on average (1%) and 0.08 at most, but on rutile TiO₂(110) the thickness moved it by up to 0.3 eV (12%).", "adsorption_energy_eV": {"r²SCAN+rVV10": -3.11, "rev-vdW-DF2": -2.4, "RPBE-D3": -1.74, "HSE06-D3": -2.98, "ωB97M-V": -3.08}, "agreement": "The 5 functionals agree on the sign. They span 1.37 eV, or 44% of r²SCAN+rVV10's value.", "log10_of_the_desorption_rate_per_s": {"about": "Only an estimate, which takes the binding energy for the barrier. Its prefactor of 1e16 per second is assumed, and could be off by two or three powers of ten. Each 0.1 eV of error in the energy is about another, and r²SCAN+rVV10 mostly binds too strongly, so the true rate is probably higher, and may lie outside the range. A reaction may come first.", "150 °C": {"r²SCAN+rVV10": -21, "range_over_the_functionals": [-21, -5]}, "300 °C": {"r²SCAN+rVV10": -11, "range_over_the_functionals": [-11, 1]}}, "in_r²SCAN+rVV10": {"geometry": {"about": "A bond here is a distance within 0.4 Å of the sum of two covalent radii, or 0.3 Å with H.", "binding": "Its Ti is bonded to 2 O of the surface; 3 of its F are each bonded to 1 Hf of the surface.", "bonds_to_the_surface": {"adsorbate Ti (which had bonds to 4 F) to surface O (which had bonds to 2 Hf)": {"ang": [1.82], "bond_index_ICOBI": [1.09]}, "adsorbate F (which had bonds to 1 Ti) to surface Hf (which had bonds to 6 O)": {"ang": [2.12, 2.13, 2.17], "bond_index_ICOBI": [0.39, 0.38, 0.39]}, "adsorbate Ti (which had bonds to 4 F) to surface O (which had bonds to 3 Hf)": {"ang": [2.14], "bond_index_ICOBI": [0.34]}}, "height_of_its_lowest_F_over_the_outermost_O_ang": 0.67, "its_most_changed_bonds_free_and_adsorbed_ang": {"Ti–F": [[1.748, 2.059], [1.748, 1.921], [1.748, 1.915], [1.748, 1.76]]}, "largest_move_in_the_slab_but_for_H_ang": {"O": 0.44}, "shortest_distance_to_its_periodic_images_ang": 8.61}, "parts_of_the_energy_eV": {"straining_the_slab": 2.86, "straining_the_adsorbate": 3.2, "joining_the_two_in_those_shapes": -9.17}, "rVV10's_term_within_the_whole_eV": -0.44, "bader_charges_e": {"net_on_the_adsorbate's_atoms": -0.38, "at_its_closest_bonds_before_and_after": {"surface O (which had bonds to 2 Hf)": [-1.25, -1.19], "adsorbate F (which had bonds to 1 Ti)": [-0.61, -0.73], "surface Hf (which had bonds to 6 O)": [2.69, 2.73], "adsorbate Ti (which had bonds to 4 F)": [2.42, 2.41]}}, "dipole_of_the_free_adsorbate_debye": 0.0, "shift_of_the_vacuum_level_on_adsorption_eV": 0.67, "vibrations": {"about": "Harmonic and unscaled. The slab is fixed but for atoms bonded to the adsorbate (unless 6.5 or more times as heavy as their partner), so some modes are partly the slab's. The zero-point change is with all of it fixed. The adsorbed list has only modes with over 12% of their kinetic energy on the adsorbate, so it may lack the Ti–O stretching against the surface, in which mostly the slab's lighter atom moves. Modes against the surface are rough, and those under 100 cm⁻¹ aren't listed.", "free_per_cm": [801, 798, 798, 707, 214, 213, 213, 188, 188], "adsorbed_per_cm": [752, 712, 579, 552, 505, 448, 418, 395, 363, 334, 322, 271, 267, 232, 212, 180, 160, 153, 110], "change_of_zero_point_energy_on_adsorption_eV": 0.05}, "other_relaxed_structures": [{"binding": "Its Ti is bonded to 1 O of the surface; 2 of its F are each bonded to 1 Hf of the surface.", "closest_bonds": ["adsorbate Ti (which had bonds to 4 F) to surface O (which had bonds to 2 Hf), 1.79 Å", "adsorbate F (which had bonds to 1 Ti) to surface Hf (which had bonds to 6 O), 2.16 Å"], "energy_from_the_same_zero_eV": -2.97}, {"binding": "Its Ti is bonded to 2 O of the surface; 2 of its F are each bonded to 1 Hf of the surface.", "closest_bonds": ["adsorbate Ti (which had bonds to 4 F) to surface O (which had bonds to 2 Hf), 1.97 Å", "adsorbate F (which had bonds to 1 Ti) to surface Hf (which had bonds to 6 O), 2.12 Å"], "energy_from_the_same_zero_eV": -2.92}], "structure": {"about": "In Å, from the slab's nearest atom, with z along the outward normal.", "cell_ang": [[11.87, 0.0, 0.0], [-4.945, 11.033, 0.0], [0.0, 0.0, 26.0]], "adsorbate": ["Ti -0.29 1.56 0.90", "F -2.10 0.92 0.96", "F 1.33 2.53 0.56", "F 0.12 1.33 2.60", "F -1.17 3.41 0.85"], "nearest_atoms_of_the_slab": ["O 0.00 0.00 0.00", "Hf 1.44 2.79 -1.54", "Hf -2.05 0.55 -1.14", "O -0.58 2.12 -1.15", "Hf -1.76 4.01 -1.15", "O -3.03 2.43 -0.82", "O 3.43 2.37 -0.89", "O 0.25 4.54 -1.37", "O -3.03 -1.30 -0.71", "O 1.80 0.79 -2.09", "O -2.36 6.12 -0.66", "O 2.60 4.36 -2.29", "O -3.70 0.59 -2.36", "Hf 3.86 0.34 -1.33", "Hf 0.86 -1.13 -1.63"]}}, "orbital_levels_from_the_vacuum_eV": {"about": "A thin slab's edges differ from a thick crystal's, and may be those of either face. An empty level within 1.2 eV of the vacuum is left out.", "r²SCAN+rVV10": {"clean_slab_over_the_whole_zone": {"highest_filled": -6.84, "lowest_empty": -2.36}, "free_adsorbate": {"highest_filled": -10.9, "lowest_empty": -3.96}, "clean_slab_on_the_mesh": {"highest_filled": -6.86, "lowest_empty": -2.3}, "with_the_adsorbate_on_the_mesh": {"highest_filled": -7.53, "lowest_empty": -4.27, "shares_of_those_on_the_adsorbate": [0.0, 0.94]}}, "HSE06": {"clean_slab_over_the_whole_zone": {"highest_filled": -7.52, "lowest_empty": -1.91}, "free_adsorbate": {"highest_filled": -12.09, "lowest_empty": -3.48}, "with_the_adsorbate_on_the_mesh": {"highest_filled": -8.25, "lowest_empty": -3.72, "shares_of_those_on_the_adsorbate": [0.0, 0.88]}}}, "runs_below": "They are those on the slab with its adsorbate, and any that ran out of memory. The references' had like inputs, and are left out with their warnings. The first steps were stopped after six on purpose, which the DFT code can call a failure.", "run_times": ["relaxations with a learned potential, and not DFT (113 atoms): 23 s on one shared H100.", "search for poses with the learned potential PET-MAD-S 1.6.0 and D3 (113 atoms): 1,292 s on 16 vCPUs (AMD EPYC).", "r²SCAN+rVV10 first steps from several poses in the DFT code, 3 runs (113 atoms): 157 to 610 s each on 8 vCPUs (AMD EPYC, Intel Xeon).", "r²SCAN+rVV10 forces at displaced structures, for vibrations, in the DFT code (113 atoms): 3,910 s on 8 vCPUs (Intel Xeon).", "r²SCAN+rVV10 single point, 3 runs (113 atoms): 293 to 908 s each on 8 vCPUs (Intel Xeon).", "rev-vdW-DF2 and RPBE single points (113 atoms): 59 s on 8 vCPUs (AMD EPYC).", "HSE06 single point (113 atoms): 728 s on 8 vCPUs (AMD EPYC).", "ωB97M-V single point (113 atoms): 4,254 s on 8 vCPUs (Intel Xeon)."]}